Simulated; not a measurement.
{"material": "amorphous Al₀.₉Hf₀.₁O₁.₅₅ on Si₃Ge", "family": "amorphous insulators on silicon, germanium and other cubic channels", "design": {"channel": "Si3Ge", "host": "Al", "guest": "Hf", "share": 0.1, "nitrogen": 0}, "what": "one periodic stack of amorphous Al₀.₉Hf₀.₁O₁.₅₅ and Si₃Ge(001), with two interfaces", "formula": "Al48Hf5Ge24O98Si64", "method": "A stack is periodic, with two abrupt interfaces on Si₃Ge(001), and has no native oxide, interlayer, hydrogen or fixed charge. The insulator has just enough extra anions to take the electrons of the faces' cut bonds. The channel is an unstrained, ordered cell of eight atoms, and not a random alloy. The insulator was melted and quenched between the faces by the learned potential PET-MAD, with every mass set to 25 u, under restraints that keep the channel whole, its back bonds free of anions, the anions apart and the film unpolarised. Then r²SCAN relaxed it for up to about eight steps at one k-point, with the channel's inner planes held, and lined up the two sides by the potentials at their atoms. The insulator's edges are medians over 6 cells of the glass alone, which PET-MAD quenched and r²SCAN relaxed. They are from PBE0 with 1/ε∞ of exact exchange, in one snapshot of PET-MAD's zero-point and 300 K vibrations. The channel's edges are HSE06's at r²SCAN's lattice, with the valence edge raised as spin–orbit coupling raises r²SCAN's. The code is our DFT code, but for the channel's lattice and spin–orbit shift and the glass's ε∞, which are VASP's.", "check_against_measurements": {"summary": "This method failed its check, against internal photoemission from one group on 12 channels and photoemission from seven groups on silicon. Between channels, a change in the insulator's conduction edge over the channel's valence edge was 0.68 eV off (root mean square), where 0.5 was allowed and predicting no change gives 0.70. A change of insulator was 0.69 eV off for electrons, against 0.64, and 0.87 for holes, against 0.92. Without silica, both were about twice as far off as predicting no change. Against internal photoemission, the conduction edges of insulators other than silica lay 0.5 eV too low on silicon, on average, and 0.5 eV too high on germanium. Barriers for holes were 0.7 eV too high on average, and Al₂O₃'s and HfO₂'s on silicon 0.9 to 2.3 eV too high. Nine of the alloy channels weren't compared, SiGe among them. The channel's gap, which the barrier for electrons subtracts, is unchecked, as are the density, the permittivity and the bonds.", "properties": {}}, "caveats": ["The potential feels no long-range field, and it sets where the ions near the interface end up, and so the interface's dipole. Melting eight pairs again in r²SCAN moved their mean barriers by up to 0.7 eV, and the standard errors leave that out.", "A stack has a gap if r²SCAN gives it over 0.3 eV at its one k-point. The others are averaged in, and the mean is unsound if they are the majority.", "By our own rule, a cell is partly crystallised if its cations' strongest Bragg peak is over half a perfect crystal's. Glassy ones have 0.15 to 0.4 of it, and some lie between.", "The hybrid's gaps of these glasses can miss those of real films by about 2 eV either way. Silica's is 9.9 eV against a measured 8.9 (Afanas'ev and Stesmans, 2000)."], "against_photoemission": "This very pair wasn't compared. In the check's Al₂O₃ on Si, the insulator's conduction edge over the channel's valence edge is 1.37 eV below the median of 4 series of measurements (whose values span 0.6 eV), and the barrier for holes is 1.87 eV above the median of 6 series of measurements (whose values span 1.0 eV). This design may miss by another amount.", "this_stack": {"electron_barrier_ev": null, "hole_barrier_ev": null, "r2scan_gap_at_one_k_point_ev": 1.214}, "mean_of_all_stacks": {"electron_barrier_ev": null, "hole_barrier_ev": null, "percent_with_a_gap": 100.0}, "partly_crystallised": false, "strongest_bragg_peak_of_the_cations": 0.255, "mean_atom_of_the_channel_faces": {"bonds_to_insulator_anions": 2.0, "bonds_to_insulator_cations": 0.0, "bonds_along_the_face": 0.0, "share_with_under_four_bonds": 0.0}, "largest_force_left_ev_angstrom": 0.177, "quench_ps": 13.8, "structure_from_learned_potential": {"lattice_angstrom": [[10.99, 0.0, 0.0], [0.0, 10.99, 0.0], [0.0, 0.0, 31.267]], "sites_fractional": [["Si", 0.046, 0.0327, 0.443], ["Si", 0.2502, 0.246, 0.4449], ["Si", 0.0186, 0.528, 0.4346], ["Si", 0.2397, 0.7174, 0.4351], ["Si", 0.5291, 0.0297, 0.446], ["Si", 0.7417, 0.2303, 0.4419], ["Si", 0.5506, 0.545, 0.4373], ["Si", 0.7606, 0.7457, 0.4406], ["Ge", 0.1284, 0.3721, 0.3982], ["Si", 0.3864, 0.1334, 0.4], ["Ge", 0.1367, 0.8788, 0.398], ["Si", 0.3921, 0.628, 0.3935], ["Ge", 0.6376, 0.3797, 0.3977], ["Si", 0.8914, 0.1294, 0.3998], ["Ge", 0.6308, 0.881, 0.401], ["Si", 0.8839, 0.6379, 0.392], ["Si", 0.003, 0.2529, 0.3523], ["Ge", 0.2609, 0.0076, 0.353], ["Si", 0.0075, 0.7611, 0.3506], ["Ge", 0.2567, 0.4996, 0.3522], ["Si", 0.5045, 0.2558, 0.3532], ["Ge", 0.7573, 0.004, 0.3541], ["Si", 0.5072, 0.7602, 0.3518], ["Ge", 0.7588, 0.505, 0.3507], ["Si", 0.1236, 0.1264, 0.3076], ["Si", 0.3764, 0.3736, 0.3076], ["Si", 0.1236, 0.6264, 0.3076], ["Si", 0.3764, 0.8736, 0.3076], ["Si", 0.6236, 0.1264, 0.3076], ["Si", 0.8764, 0.3736, 0.3076], ["Si", 0.6236, 0.6264, 0.3076], ["Si", 0.8764, 0.8736, 0.3076], ["Si", 0.9986, 0.0014, 0.2646], ["Si", 0.2514, 0.2486, 0.2646], ["Si", 0.9986, 0.5014, 0.2646], ["Si", 0.2514, 0.7486, 0.2646], ["Si", 0.4986, 0.0014, 0.2646], ["Si", 0.7514, 0.2486, 0.2646], ["Si", 0.4986, 0.5014, 0.2646], ["Si", 0.7514, 0.7486, 0.2646], ["Ge", 0.1236, 0.3736, 0.2207], ["Si", 0.3764, 0.1264, 0.2207], ["Ge", 0.1236, 0.8736, 0.2207], ["Si", 0.3764, 0.6264, 0.2207], ["Ge", 0.6236, 0.3736, 0.2207], ["Si", 0.8764, 0.1264, 0.2207], ["Ge", 0.6236, 0.8736, 0.2207], ["Si", 0.8764, 0.6264, 0.2207], ["Si", 0.9986, 0.2486, 0.1757], ["Ge", 0.2514, 0.0014, 0.1757], ["Si", 0.9986, 0.7486, 0.1757], ["Ge", 0.2514, 0.5014, 0.1757], ["Si", 0.4986, 0.2486, 0.1757], ["Ge", 0.7514, 0.0014, 0.1757], ["Si", 0.4986, 0.7486, 0.1757], ["Ge", 0.7514, 0.5014, 0.1757], ["Si", 0.1236, 0.1264, 0.1318], ["Si", 0.3764, 0.3736, 0.1318], ["Si", 0.1236, 0.6264, 0.1318], ["Si", 0.3764, 0.8736, 0.1318], ["Si", 0.6236, 0.1264, 0.1318], ["Si", 0.8764, 0.3736, 0.1318], ["Si", 0.6236, 0.6264, 0.1318], ["Si", 0.8764, 0.8736, 0.1318], ["Si", 0.9949, 0.0008, 0.0896], ["Si", 0.2468, 0.2537, 0.0906], ["Si", 0.9942, 0.5077, 0.0843], ["Si", 0.2524, 0.7454, 0.0885], ["Si", 0.4969, 0.9985, 0.0894], ["Si", 0.7515, 0.2514, 0.0887], ["Si", 0.5031, 0.4984, 0.0896], ["Si", 0.7496, 0.7517, 0.0835], ["Ge", 0.1189, 0.3667, 0.0432], ["Si", 0.3745, 0.1315, 0.0502], ["Ge", 0.125, 0.8758, 0.0481], ["Si", 0.3745, 0.6122, 0.046], ["Ge", 0.6301, 0.3794, 0.0438], ["Si", 0.8627, 0.1174, 0.0456], ["Ge", 0.6052, 0.8722, 0.04], ["Si", 0.8795, 0.6368, 0.0342], ["Si", 0.0109, 0.2133, 0.0053], ["Ge", 0.2373, 0.023, 0.0041], ["Si", 0.0181, 0.7725, 0.9949], ["Ge", 0.2878, 0.4525, 0.9978], ["Si", 0.4961, 0.2512, 0.0069], ["Ge", 0.6965, 0.0384, 0.9975], ["Si", 0.496, 0.7189, 0.9982], ["Ge", 0.7223, 0.5198, 0.9882], ["O", 0.566, 0.3439, 0.8646], ["O", 0.4161, 0.4878, 0.5584], ["Al", 0.9684, 0.5894, 0.8429], ["Al", 0.0704, 0.6646, 0.5792], ["Al", 0.5335, 0.9599, 0.6308], ["O", 0.8382, 0.4306, 0.6529], ["O", 0.267, 0.2157, 0.8234], ["Al", 0.4281, 0.3908, 0.5132], ["O", 0.8701, 0.3389, 0.7355], ["Al", 0.9109, 0.3786, 0.5136], ["Al", 0.8117, 0.4653, 0.7663], ["O", 0.9768, 0.743, 0.8589], ["O", 0.0672, 0.7521, 0.5308], ["O", 0.7822, 0.638, 0.6272], ["Al", 0.2126, 0.4396, 0.8971], ["O", 0.3059, 0.9813, 0.9559], ["O", 0.565, 0.6913, 0.785], ["O", 0.7295, 0.3734, 0.8033], ["O", 0.7345, 0.7207, 0.8466], ["Al", 0.3753, 0.5956, 0.6809], ["O", 0.4865, 0.024, 0.5812], ["Al", 0.4112, 0.6523, 0.7732], ["Al", 0.4082, 0.9425, 0.5388], ["Hf", 0.1298, 0.0892, 0.5372], ["O", 0.5876, 0.1578, 0.9818], ["O", 0.7326, 0.9893, 0.9467], ["Al", 0.631, 0.6933, 0.7334], ["O", 0.9444, 0.2664, 0.9635], ["Al", 0.7656, 0.7993, 0.6086], ["O", 0.0031, 0.5146, 0.5885], ["O", 0.4372, 0.2714, 0.6108], ["O", 0.1262, 0.5411, 0.8614], ["O", 0.7209, 0.1514, 0.8619], ["Hf", 0.4135, 0.2279, 0.8583], ["O", 0.3533, 0.4049, 0.8752], ["O", 0.7586, 0.0948, 0.7393], ["O", 0.2502, 0.1744, 0.6605], ["O", 0.8435, 0.5158, 0.8662], ["O", 0.9114, 0.8436, 0.7902], ["O", 0.2628, 0.5243, 0.944], ["O", 0.2938, 0.7567, 0.4801], ["Al", 0.7062, 0.9436, 0.7563], ["O", 0.0055, 0.9855, 0.4906], ["Al", 0.7687, 0.0953, 0.6257], ["O", 0.8575, 0.9486, 0.8764], ["O", 0.1085, 0.1838, 0.5985], ["O", 0.2293, 0.6575, 0.5718], ["Al", 0.2631, 0.688, 0.9436], ["O", 0.0029, 0.171, 0.7087], ["O", 0.6201, 0.8379, 0.6194], ["Al", 0.9217, 0.3128, 0.6812], ["O", 0.2429, 0.9401, 0.5359], ["O", 0.5952, 0.6215, 0.9817], ["Al", 0.021, 0.2337, 0.9163], ["O", 0.5218, 0.8706, 0.8612], ["O", 0.468, 0.3915, 0.7973], ["Hf", 0.1418, 0.0979, 0.8339], ["Al", 0.6024, 0.0385, 0.8495], ["Al", 0.0535, 0.1503, 0.6529], ["O", 0.3004, 0.1531, 0.5535], ["O", 0.3698, 0.6031, 0.8246], ["O", 0.0241, 0.2999, 0.5396], ["O", 0.4785, 0.0807, 0.8893], ["O", 0.4046, 0.7565, 0.9587], ["Al", 0.4083, 0.3765, 0.7441], ["Hf", 0.7469, 0.3565, 0.8764], ["O", 0.9533, 0.8729, 0.966], ["O", 0.4094, 0.7864, 0.5528], ["Al", 0.8125, 0.572, 0.6782], ["O", 0.3422, 0.4262, 0.6688], ["O", 0.4757, 0.9905, 0.4917], ["Al", 0.0478, 0.8307, 0.8206], ["O", 0.5035, 0.7346, 0.7016], ["Hf", 0.3753, 0.9233, 0.9018], ["Al", 0.7024, 0.287, 0.5404], ["Al", 0.0798, 0.3565, 0.5903], ["O", 0.2653, 0.317, 0.7378], ["Al", 0.4714, 0.4817, 0.849], ["Al", 0.9976, 0.9116, 0.6168], ["Al", 0.8166, 0.8476, 0.8363], ["O", 0.9429, 0.6379, 0.699], ["O", 0.9499, 0.4866, 0.478], ["O", 0.4327, 0.591, 0.6273], ["Al", 0.2247, 0.3268, 0.6854], ["O", 0.7948, 0.4142, 0.5566], ["O", 0.1242, 0.9532, 0.7959], ["Al", 0.7331, 0.6174, 0.8946], ["O", 0.6982, 0.9448, 0.8117], ["Al", 0.4252, 0.8799, 0.7171], ["Al", 0.9393, 0.8515, 0.5212], ["Al", 0.6097, 0.124, 0.7134], ["Al", 0.9027, 0.1743, 0.7532], ["O", 0.1601, 0.7302, 0.8025], ["Al", 0.9189, 0.7327, 0.7481], ["O", 0.3127, 0.3173, 0.4841], ["O", 0.1321, 0.6184, 0.4453], ["O", 0.8396, 0.8054, 0.4782], ["O", 0.6906, 0.1726, 0.5806], ["O", 0.6577, 0.6406, 0.4525], ["Al", 0.1985, 0.8525, 0.7581], ["O", 0.8884, 0.1914, 0.6414], ["O", 0.8585, 0.7859, 0.565], ["O", 0.9132, 0.5852, 0.785], ["O", 0.5306, 0.15, 0.8127], ["O", 0.0439, 0.7568, 0.6273], ["O", 0.2573, 0.9915, 0.8642], ["O", 0.6293, 0.0831, 0.6574], ["O", 0.5007, 0.4886, 0.4802], ["Al", 0.8443, 0.5033, 0.6008], ["O", 0.2355, 0.3778, 0.5964], ["O", 0.7778, 0.7291, 0.9292], ["O", 0.5524, 0.2652, 0.7347], ["Al", 0.2314, 0.7778, 0.5301], ["O", 0.1555, 0.3035, 0.9094], ["O", 0.4013, 0.3403, 0.9802], ["Al", 0.5783, 0.7319, 0.8408], ["O", 0.0728, 0.3389, 0.6586], ["O", 0.2322, 0.6617, 0.6822], ["O", 0.1289, 0.7043, 0.9712], ["O", 0.2723, 0.7464, 0.891], ["O", 0.4157, 0.538, 0.7339], ["O", 0.2717, 0.9631, 0.7242], ["O", 0.7556, 0.7988, 0.7337], ["O", 0.1029, 0.9914, 0.6514], ["O", 0.5569, 0.9761, 0.7326], ["Al", 0.3908, 0.6439, 0.576], ["O", 0.9476, 0.1364, 0.8057], ["Al", 0.3855, 0.4316, 0.6127], ["Al", 0.5166, 0.1797, 0.5746], ["O", 0.6397, 0.1296, 0.456], ["Al", 0.593, 0.2885, 0.793], ["O", 0.0657, 0.8011, 0.7277], ["O", 0.791, 0.2783, 0.4918], ["O", 0.118, 0.1247, 0.9864], ["O", 0.3507, 0.793, 0.7602], ["O", 0.15, 0.1378, 0.4657], ["Al", 0.8778, 0.1121, 0.8601], ["Al", 0.8329, 0.8764, 0.9296], ["O", 0.5443, 0.2829, 0.5313], ["O", 0.9026, 0.2728, 0.8801], ["O", 0.724, 0.4723, 0.9314], ["O", 0.4002, 0.9464, 0.6614], ["Al", 0.0854, 0.7094, 0.6814], ["O", 0.0322, 0.0976, 0.885], ["O", 0.7215, 0.5563, 0.7251], ["Al", 0.232, 0.6595, 0.8458], ["Al", 0.2544, 0.0145, 0.6729], ["Al", 0.2771, 0.2203, 0.603], ["O", 0.0123, 0.9749, 0.5664], ["O", 0.841, 0.9445, 0.6297], ["O", 0.5717, 0.5927, 0.8714]]}, "structure_after_r2scan": {"lattice_angstrom": [[10.99, 0.0, 0.0], [0.0, 10.99, 0.0], [0.0, 0.0, 31.267]], "sites_fractional": [["Si", 0.0375, 0.0252, 0.4421], ["Si", 0.2425, 0.2368, 0.4435], ["Si", 0.0134, 0.521, 0.4361], ["Si", 0.2319, 0.7125, 0.4355], ["Si", 0.5189, 0.0219, 0.4436], ["Si", 0.7319, 0.2209, 0.441], ["Si", 0.5451, 0.5388, 0.4372], ["Si", 0.7537, 0.7397, 0.4403], ["Ge", 0.123, 0.3681, 0.3985], ["Si", 0.3801, 0.1288, 0.3989], ["Ge", 0.1308, 0.873, 0.3977], ["Si", 0.3875, 0.6255, 0.3945], ["Ge", 0.6329, 0.3746, 0.3979], ["Si", 0.8861, 0.1263, 0.3996], ["Ge", 0.6257, 0.8752, 0.4004], ["Si", 0.8811, 0.6327, 0.3932], ["Si", 0.9995, 0.2496, 0.3518], ["Ge", 0.256, 0.0035, 0.3523], ["Si", 0.0026, 0.7559, 0.3505], ["Ge", 0.254, 0.4975, 0.3524], ["Si", 0.5008, 0.2526, 0.3527], ["Ge", 0.7536, 0.0008, 0.3536], ["Si", 0.5027, 0.7555, 0.3514], ["Ge", 0.7558, 0.5019, 0.3509], ["Si", 0.1236, 0.1264, 0.3076], ["Si", 0.3764, 0.3736, 0.3076], ["Si", 0.1236, 0.6264, 0.3076], ["Si", 0.3764, 0.8736, 0.3076], ["Si", 0.6236, 0.1264, 0.3076], ["Si", 0.8764, 0.3736, 0.3076], ["Si", 0.6236, 0.6264, 0.3076], ["Si", 0.8764, 0.8736, 0.3076], ["Si", 0.9986, 0.0014, 0.2646], ["Si", 0.2514, 0.2486, 0.2646], ["Si", 0.9986, 0.5014, 0.2646], ["Si", 0.2514, 0.7486, 0.2646], ["Si", 0.4986, 0.0014, 0.2646], ["Si", 0.7514, 0.2486, 0.2646], ["Si", 0.4986, 0.5014, 0.2646], ["Si", 0.7514, 0.7486, 0.2646], ["Ge", 0.1236, 0.3736, 0.2207], ["Si", 0.3764, 0.1264, 0.2207], ["Ge", 0.1236, 0.8736, 0.2207], ["Si", 0.3764, 0.6264, 0.2207], ["Ge", 0.6236, 0.3736, 0.2207], ["Si", 0.8764, 0.1264, 0.2207], ["Ge", 0.6236, 0.8736, 0.2207], ["Si", 0.8764, 0.6264, 0.2207], ["Si", 0.9986, 0.2486, 0.1757], ["Ge", 0.2514, 0.0014, 0.1757], ["Si", 0.9986, 0.7486, 0.1757], ["Ge", 0.2514, 0.5014, 0.1757], ["Si", 0.4986, 0.2486, 0.1757], ["Ge", 0.7514, 0.0014, 0.1757], ["Si", 0.4986, 0.7486, 0.1757], ["Ge", 0.7514, 0.5014, 0.1757], ["Si", 0.1236, 0.1264, 0.1318], ["Si", 0.3764, 0.3736, 0.1318], ["Si", 0.1236, 0.6264, 0.1318], ["Si", 0.3764, 0.8736, 0.1318], ["Si", 0.6236, 0.1264, 0.1318], ["Si", 0.8764, 0.3736, 0.1318], ["Si", 0.6236, 0.6264, 0.1318], ["Si", 0.8764, 0.8736, 0.1318], ["Si", 0.9937, 0.0011, 0.09], ["Si", 0.2466, 0.2529, 0.0903], ["Si", 0.995, 0.5061, 0.0842], ["Si", 0.2492, 0.747, 0.0886], ["Si", 0.4962, 0.9975, 0.0889], ["Si", 0.75, 0.2528, 0.0893], ["Si", 0.5013, 0.4999, 0.0895], ["Si", 0.7484, 0.7512, 0.0831], ["Ge", 0.1178, 0.3656, 0.0424], ["Si", 0.3706, 0.1273, 0.0495], ["Ge", 0.1195, 0.8748, 0.0475], ["Si", 0.3704, 0.6134, 0.0459], ["Ge", 0.6255, 0.3769, 0.0443], ["Si", 0.8605, 0.1184, 0.0467], ["Ge", 0.604, 0.8716, 0.0386], ["Si", 0.8772, 0.6329, 0.0339], ["Si", 0.0061, 0.2131, 0.0057], ["Ge", 0.2303, 0.0214, 0.0043], ["Si", 0.0146, 0.7655, 0.9949], ["Ge", 0.2878, 0.4487, 0.9989], ["Si", 0.4938, 0.2475, 0.0076], ["Ge", 0.6986, 0.0394, 0.9978], ["Si", 0.4916, 0.7175, 0.998], ["Ge", 0.7156, 0.517, 0.9897], ["O", 0.5512, 0.3344, 0.8669], ["O", 0.3981, 0.4714, 0.5577], ["Al", 0.9543, 0.5774, 0.8427], ["Al", 0.0521, 0.6504, 0.5781], ["Al", 0.5198, 0.9552, 0.6269], ["O", 0.8244, 0.4154, 0.6522], ["O", 0.2502, 0.2018, 0.8259], ["Al", 0.4208, 0.3834, 0.5111], ["O", 0.8549, 0.3241, 0.7356], ["Al", 0.8929, 0.3673, 0.5131], ["Al", 0.7969, 0.4508, 0.7663], ["O", 0.9617, 0.7309, 0.8578], ["O", 0.0542, 0.7413, 0.5303], ["O", 0.7625, 0.6223, 0.6269], ["Al", 0.1988, 0.4303, 0.8984], ["O", 0.2923, 0.9737, 0.9552], ["O", 0.5496, 0.6772, 0.784], ["O", 0.7135, 0.3612, 0.8034], ["O", 0.719, 0.7093, 0.845], ["Al", 0.3593, 0.5747, 0.6807], ["O", 0.4684, 0.0115, 0.5765], ["Al", 0.3965, 0.636, 0.7722], ["Al", 0.3999, 0.9175, 0.5351], ["Hf", 0.1112, 0.0742, 0.5362], ["O", 0.5875, 0.1573, 0.9818], ["O", 0.7399, 0.9936, 0.947], ["Al", 0.6166, 0.6779, 0.7327], ["O", 0.9338, 0.262, 0.9643], ["Al", 0.7499, 0.7847, 0.6083], ["O", 0.9836, 0.5005, 0.5872], ["O", 0.4136, 0.2547, 0.6089], ["O", 0.1115, 0.5305, 0.8618], ["O", 0.7035, 0.1383, 0.861], ["Hf", 0.3995, 0.2179, 0.8588], ["O", 0.3373, 0.3947, 0.8751], ["O", 0.7437, 0.0805, 0.7381], ["O", 0.2299, 0.1589, 0.661], ["O", 0.8272, 0.5062, 0.8656], ["O", 0.8981, 0.8301, 0.7892], ["O", 0.256, 0.5148, 0.9443], ["O", 0.2822, 0.7577, 0.4806], ["Al", 0.6916, 0.9293, 0.7548], ["O", 0.9969, 0.9776, 0.4903], ["Al", 0.7598, 0.0773, 0.624], ["O", 0.8451, 0.9376, 0.8745], ["O", 0.0899, 0.1689, 0.5984], ["O", 0.2127, 0.6436, 0.5714], ["Al", 0.2596, 0.6778, 0.9443], ["O", 0.9921, 0.1547, 0.7103], ["O", 0.6051, 0.8312, 0.6155], ["Al", 0.906, 0.2973, 0.6815], ["O", 0.2327, 0.9297, 0.5381], ["O", 0.5894, 0.6183, 0.9818], ["Al", 0.0054, 0.2244, 0.9166], ["O", 0.5071, 0.8613, 0.8598], ["O", 0.4548, 0.3745, 0.7984], ["Hf", 0.1254, 0.0832, 0.8344], ["Al", 0.5854, 0.0249, 0.8488], ["Al", 0.0379, 0.1334, 0.6542], ["O", 0.284, 0.1504, 0.5531], ["O", 0.3556, 0.5891, 0.8237], ["O", 0.0068, 0.2851, 0.5385], ["O", 0.461, 0.0688, 0.8892], ["O", 0.401, 0.752, 0.9572], ["Al", 0.3953, 0.3576, 0.7453], ["Hf", 0.7312, 0.3486, 0.8779], ["O", 0.9503, 0.8587, 0.963], ["O", 0.3971, 0.7667, 0.5523], ["Al", 0.7972, 0.5563, 0.6776], ["O", 0.3236, 0.4077, 0.6684], ["O", 0.4619, 0.9811, 0.4893], ["Al", 0.0346, 0.8194, 0.8201], ["O", 0.4894, 0.7166, 0.7004], ["Hf", 0.3594, 0.9113, 0.902], ["Al", 0.6895, 0.2581, 0.5412], ["Al", 0.0591, 0.3431, 0.5887], ["O", 0.2519, 0.2997, 0.739], ["Al", 0.4575, 0.47, 0.8497], ["Al", 0.9822, 0.8923, 0.6162], ["Al", 0.8018, 0.836, 0.835], ["O", 0.927, 0.6233, 0.6982], ["O", 0.9422, 0.4766, 0.479], ["O", 0.4149, 0.5718, 0.6269], ["Al", 0.2066, 0.3108, 0.6873], ["O", 0.7763, 0.3964, 0.5565], ["O", 0.1103, 0.9415, 0.7942], ["Al", 0.7178, 0.6106, 0.8945], ["O", 0.6823, 0.9319, 0.8102], ["Al", 0.4115, 0.8625, 0.7146], ["Al", 0.9265, 0.8411, 0.5221], ["Al", 0.5955, 0.1091, 0.7113], ["Al", 0.8884, 0.159, 0.7532], ["O", 0.1487, 0.7197, 0.8028], ["Al", 0.9051, 0.7174, 0.7477], ["O", 0.3066, 0.3063, 0.4831], ["O", 0.127, 0.6115, 0.4478], ["O", 0.8259, 0.8, 0.4797], ["O", 0.7113, 0.1402, 0.5759], ["O", 0.6518, 0.6344, 0.4526], ["Al", 0.1854, 0.8374, 0.7575], ["O", 0.8753, 0.1731, 0.6439], ["O", 0.8515, 0.769, 0.5668], ["O", 0.9, 0.5705, 0.7844], ["O", 0.5135, 0.1376, 0.8129], ["O", 0.0323, 0.7395, 0.6272], ["O", 0.2342, 0.9714, 0.865], ["O", 0.6168, 0.0711, 0.6553], ["O", 0.4936, 0.4858, 0.4807], ["Al", 0.8243, 0.4876, 0.5998], ["O", 0.2129, 0.3667, 0.5965], ["O", 0.76, 0.7281, 0.9272], ["O", 0.5365, 0.2483, 0.7346], ["Al", 0.2164, 0.766, 0.5307], ["O", 0.1394, 0.2956, 0.9104], ["O", 0.3997, 0.3375, 0.9804], ["Al", 0.5629, 0.7216, 0.8396], ["O", 0.0573, 0.3239, 0.66], ["O", 0.2176, 0.6427, 0.6826], ["O", 0.1288, 0.6973, 0.973], ["O", 0.2631, 0.7316, 0.891], ["O", 0.4022, 0.5189, 0.7337], ["O", 0.2583, 0.9438, 0.7218], ["O", 0.7411, 0.7831, 0.7332], ["O", 0.0886, 0.975, 0.65], ["O", 0.5428, 0.9603, 0.7304], ["Al", 0.3738, 0.6261, 0.5757], ["O", 0.9309, 0.1236, 0.8059], ["Al", 0.3651, 0.4145, 0.612], ["Al", 0.4455, 0.1646, 0.5633], ["O", 0.6296, 0.1202, 0.4549], ["Al", 0.5807, 0.2721, 0.7928], ["O", 0.0528, 0.783, 0.7276], ["O", 0.7764, 0.2672, 0.4909], ["O", 0.1101, 0.1215, 0.9862], ["O", 0.3372, 0.7765, 0.7585], ["O", 0.1424, 0.1279, 0.4649], ["Al", 0.861, 0.1018, 0.8602], ["Al", 0.8262, 0.8706, 0.9288], ["O", 0.5291, 0.2661, 0.5306], ["O", 0.8843, 0.2613, 0.881], ["O", 0.7131, 0.4681, 0.9322], ["O", 0.3876, 0.9352, 0.6586], ["Al", 0.0713, 0.6915, 0.6812], ["O", 0.0161, 0.0886, 0.8854], ["O", 0.7069, 0.5404, 0.7248], ["Al", 0.2191, 0.6471, 0.8459], ["Al", 0.2402, 0.9973, 0.6711], ["Al", 0.2515, 0.2102, 0.6046], ["O", 0.9964, 0.9587, 0.5658], ["O", 0.8285, 0.9248, 0.631], ["O", 0.5562, 0.5836, 0.8712]]}, "definitions": "The barrier for holes is the channel's valence edge less the insulator's, and that for electrons is the insulator's conduction edge less the channel's. By our own rule, the glass's valence edge passes over one filled level for every 20 anions, which in oxides usually puts it 0.2 to 0.7 eV under the highest, and with nitrogen can put it further. Its conduction edge passes over up to as many empty levels that are spread over fewer than ten atoms.", "notes_on_the_results": {"why_null": "On silicon, melts by this potential put the conduction edges of Al₂O₃, AlN and ZrO₂ 0.9 to 1.7 eV below those from internal photoemission. Si₃Ge wasn't compared, but its faces are mostly silicon, so its barriers are left null too where the cations are mostly Al or mostly Zr."}, "run_times": ["r²SCAN and HSE06 on the channel's crystal in our DFT code (8 atoms): 120 s on 16 vCPUs (Intel Xeon).", "melt, quench and vibrations of the glass with PET-MAD, 6 runs (120 atoms): 1,011 to 3,952 s each on 4 vCPUs (AMD EPYC, Intel Xeon).", "r²SCAN relaxation of the glass in our DFT code, 6 runs (120 atoms): 106 to 282 s each on 16 vCPUs (AMD EPYC, Intel Xeon).", "levels of the glass in our DFT code, once with HSE06 and twice with dielectric-dependent PBE0, 6 runs (120 atoms): 231 to 403 s each on 16 vCPUs (AMD EPYC, Intel Xeon).", "melt and quench of the insulator on the channel with PET-MAD, 10 runs (239 atoms): 522 to 1,319 s each on 16 vCPUs (AMD EPYC, Intel Xeon).", "r²SCAN relaxation of the stack in our DFT code, 10 runs (239 atoms): 131 to 323 s each on 16 vCPUs (AMD EPYC, Intel Xeon)."]}